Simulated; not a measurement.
{"series": "CoCl2* + H* → CoCl* + HCl* on CoAl(110)", "what_changes": "the layer that covers the face", "about": "These values are gathered from the members' own records, and the series may have further members that aren't given here. A pair of members is compared in the methods that have both. The methods disagree on it if two put it in opposite orders, each by more than any stated margin, and it's otherwise too close to tell if one is within that margin. Signs are counted likewise. A percentage is null where the mean size is within the margin. Agreement between methods doesn't show that they're right.", "quantities": [{"quantity": "the top above the reactants, in eV", "methods_and_checks": ["Plane-wave PAW DFT. rev-vdW-DF2 made the structures and vibrations, from starts that learned potentials proposed, and r²SCAN+rVV10, optB88-vdW and RPBE are single points on those structures. optB88-vdW is close kin to rev-vdW-DF2, so their agreement shows little. RPBE has no dispersion, so it binds large fragments too weakly, to the slab and to each other. A star marks what is adsorbed. Energies are electronic, with no zero-point energy unless they say so. PET-MAD ran with D3 dispersion. A covered cell keeps its whole layer, and no barrier to getting through that is counted. Against 15 barriers of small molecules on Ru, Rh, Ir and NiAl, derived from measurements (three are those of functionals that match molecular beams, one of them RPBE), the mean absolute error was 0.41 eV (46% of the mean size) in rev-vdW-DF2, 0.50 (55%) in r²SCAN+rVV10, 0.35 (39%) in optB88-vdW and 0.16 (18%) in RPBE. On average rev-vdW-DF2 put the 7 from the gas 0.56 eV (77%) too low, the 5 splittings on the surface 0.29 eV (31%) too low and the 3 recombinations 0.28 eV (22%) too high. In rev-vdW-DF2, 29 differences between them of over 0.2 eV (0.87 on average) were 58% off, and 86% had the right sign. So rev-vdW-DF2 missed our pass mark (0.2 eV and 25%, with differences under 50% off and 85% right in sign). RPBE met it. Trends between faces are barely tested. No measured case had a halogen, a precursor or a large ligand, or was on Mo or a silicide. That check is of clean faces. Among spectators only two values were checked, water's binding among O on Ru and CO's barrier to burning among O on Rh (with 0.44 of a layer, against the measured 0.5), and the mean absolute error was 0.18 eV (20% of the mean size) in rev-vdW-DF2, 0.33 (37%) in r²SCAN+rVV10, 0.18 (21%) in optB88-vdW and 0.27 (30%) in RPBE. These are too few for a pass."], "members": [{"member": "none", "optB88-vdW": 2.05, "RPBE": 1.59}, {"member": "H*, 6 in the cell, or 6.6 a nm²", "note": "On the lowest proposed path DFT couldn't converge this step's saddle, so the barrier is only an estimate, which may be too high or too low. Its own record lists doubts.", "rev-vdW-DF2": 1.3, "optB88-vdW": 1.26, "RPBE": 0.97}]}]}